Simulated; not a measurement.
{"material": "amorphous SiO₂/largely crystalline HfO₂ with an oxide layer of 75% Sr and 25% Lu", "family": "dipole layers between amorphous silica and largely crystalline hafnia", "design": {"dopant": "Sr", "codopant": "Lu", "share": 25}, "added_cations_1e14_per_cm2": {"Lu": 1.81, "Sr": 5.44}, "method": "Learned potentials made this structure. NEP89 quenched the two films, and PET-MAD relaxed them, and then, with every mass set to 25 u, melted the middle of the stack at 5000 K, held it at 3200 K for 4.5 ps, cooled it to 1400 K in 9 ps and then to 100 K, and relaxed it. r²SCAN at 500 eV (PAW, Γ point, dipole correction) then relaxed it for up to 12 steps, towards 0.12 eV/Å. Atoms tagged 0 stayed where the potentials put them, and those tagged 2 moved as one body. The undoped stacks' and crystalline oxides' values were calculated beforehand in the DFT code, with the same PAW files. A threshold shift is the vacuum step of a blank, which is the same stack with a layer of HfO₂, less this stack's.", "check_against_measurements": "This method missed its check: for six elements, differences between mean shifts were 0.32 V off, where 0.25 was allowed and predicting no change gives 0.44. That supports a large change's direction, and not its size. The other quantities are unchecked. No measured shift was compared for Lu. Measured with Sr alone, in other stacks: the most negative of five caps of unknown dose (Kirsch et al., Applied Physics Letters, 2008), whose shifts were 0.25 to 0.6 V in size (Sivasubramani et al., VLSI Symposium 2007).", "limits": "There is no silicon channel, gate metal or fixed charge, and the layer was put at the interface by hand. The potentials have no explicit long-range electrostatics. PET-MAD's energies favour large dipoles more than r²SCAN's do, so it probably exaggerates differences between layers. The slab's free faces can set its gap. The melt's height is fixed by an assumed volume for each oxide, which the added thickness mostly repeats.", "note": "This is one small glass. Its step scatters from glass to glass by 0.6 to 1.2 V, depending on the layer, so only the mean of many is a prediction. A state's shares are as the DFT code divides it among the atoms, and another division would give other shares.", "zero_of_the_shifts": "The blank only adds HfO₂ to HfO₂, which should shift nothing, yet its vacuum step lies 0.26 ± 0.05 V from that of the stack with no layer, for an unknown cause. So the zero of these shifts is unsure by about that much, and those from the blank were mostly more negative than the measured ones.", "threshold_shift_of_all_cells_V": {"mean": -1.041, "standard_error": 0.085, "cells": 128, "mean_from_the_stack_with_no_layer": -0.776}, "r2SCAN": {"vacuum_step_hafnia_less_silica_eV": -0.93, "slab_gap_eV": 3.941, "highest_filled_state_shares": {"O": 0.95, "Si": 0.04, "Hf": 0.0, "Sr": 0.02, "Lu": 0.0}, "lowest_empty_state_shares": {"O": 0.57, "Si": 0.03, "Hf": 0.26, "Sr": 0.13, "Lu": 0.01}, "threshold_shift_V": -0.215, "largest_force_left_eV_per_angstrom": 0.111, "dopants": {"Lu": {"effective_coordination_number": 5.83, "oxygen_bond_angstrom": 2.214, "share_of_its_oxygens_on_Si": 0.42, "share_of_its_oxygens_on_Hf": 0.75}, "Sr": {"effective_coordination_number": 4.9, "oxygen_bond_angstrom": 2.524, "share_of_its_oxygens_on_Si": 0.58, "share_of_its_oxygens_on_Hf": 0.54}}, "Si_O_Si_bridges": 41, "oxygens_on_one_Si": 15, "O_O_bonds": 0}, "structure_from_the_learned_potentials": {"cell_angstrom": [10.5, 10.5, 29.0], "elements": "O O O O O O O O O Si O O Si Si O Si Si Si O O O O O O O Si O O O O O Si O O O O O O O O O O Si Si Si O Si O O O Si O O O Si Si O O Si Si Si O Si O Si Si O O Si O Si Si O Hf O O Hf Hf Hf O O Hf Hf O O O O Hf O O O O Hf Hf Hf Hf Hf O O O O Hf Hf O O O Hf O Hf O O O Hf Hf O O Hf O O Hf O Hf O O O Hf Hf O O O O O O Hf O O O O O O O O O O Sr O O Lu O Sr O O Sr O Sr O O O Sr Lu Sr", "tags": "01101110110101000101001000100111001000011100110111111101000100000100111121112212122111121122111111222112222212221121222222121221111122122212111111111111111111111", "positions_angstrom": [[2.528, 2.356, 7.823], [0.996, 10.331, 14.958], [3.266, 0.177, 10.652], [9.384, 2.866, 5.55], [1.252, 8.415, 12.634], [10.078, 4.145, 12.446], [6.639, 0.065, 10.902], [5.701, 1.542, 8.208], [4.669, 1.767, 14.228], [10.16, 8.229, 12.24], [9.777, 0.232, 5.82], [1.789, 3.663, 14.0], [1.121, 2.605, 8.597], [7.796, 1.174, 11.11], [4.651, 5.591, 5.28], [5.046, 5.304, 8.435], [5.757, 1.38, 6.596], [9.947, 9.877, 9.775], [10.267, 6.33, 7.636], [4.947, 1.842, 10.737], [6.161, 8.542, 7.938], [0.676, 4.146, 8.44], [6.111, 7.233, 14.701], [8.3, 8.687, 6.268], [2.06, 7.514, 8.421], [2.782, 2.344, 6.204], [4.91, 9.047, 10.178], [6.246, 7.569, 5.495], [6.214, 5.723, 7.403], [9.212, 0.573, 10.568], [9.869, 8.528, 10.666], [0.209, 4.032, 13.992], [2.756, 3.814, 5.517], [6.211, 10.37, 6.121], [7.402, 2.426, 10.112], [10.495, 1.789, 7.756], [9.468, 9.701, 8.274], [2.093, 6.323, 6.111], [4.251, 1.66, 5.982], [6.936, 7.208, 10.171], [1.484, 2.268, 10.137], [7.688, 5.333, 11.94], [6.706, 8.83, 6.441], [8.045, 3.649, 6.137], [4.947, 0.062, 10.994], [6.374, 10.248, 14.665], [3.29, 5.213, 6.099], [4.797, 4.823, 14.246], [1.025, 10.23, 9.869], [4.688, 6.662, 9.269], [1.797, 0.806, 10.821], [5.46, 4.044, 9.375], [3.478, 7.109, 14.186], [7.439, 7.921, 12.535], [1.117, 7.121, 7.15], [4.898, 0.157, 14.122], [1.428, 1.684, 5.556], [7.371, 4.934, 5.308], [9.78, 4.975, 8.402], [9.305, 5.3, 11.601], [6.162, 5.963, 5.798], [6.855, 2.518, 6.16], [9.676, 9.382, 6.704], [8.59, 4.231, 7.577], [10.389, 1.69, 6.124], [5.739, 7.935, 9.353], [3.717, 4.89, 7.629], [0.492, 8.458, 6.458], [4.948, 6.411, 13.904], [9.415, 5.2, 9.989], [5.88, 2.475, 9.541], [6.819, 6.72, 11.718], [3.512, 9.063, 23.72], [4.497, 2.06, 19.502], [10.357, 0.313, 20.125], [9.451, 2.959, 18.778], [1.763, 2.663, 23.289], [1.763, 7.912, 23.287], [9.485, 2.173, 16.636], [7.015, 6.622, 23.656], [2.513, 2.682, 19.175], [3.512, 5.248, 22.189], [5.263, 7.911, 23.288], [9.373, 9.253, 13.227], [9.153, 0.494, 15.452], [8.872, 8.172, 15.732], [7.18, 5.285, 20.082], [0.016, 10.498, 22.188], [3.658, 0.248, 20.034], [6.724, 2.454, 19.388], [0.011, 3.813, 23.713], [5.262, 9.378, 21.9], [1.676, 0.057, 19.432], [5.274, 6.208, 19.494], [7.326, 4.051, 18.352], [10.187, 9.628, 16.614], [7.532, 8.655, 14.347], [3.725, 9.917, 14.99], [0.014, 6.624, 23.656], [3.514, 1.373, 23.662], [1.764, 4.127, 21.898], [8.616, 6.911, 19.463], [2.126, 8.747, 14.47], [8.765, 9.382, 21.896], [1.765, 1.4, 21.708], [8.766, 6.653, 21.701], [8.763, 2.661, 23.282], [0.014, 9.065, 23.713], [8.488, 1.179, 19.62], [7.01, 3.811, 23.709], [5.26, 1.399, 21.702], [7.014, 1.372, 23.652], [0.888, 3.833, 18.79], [2.071, 6.756, 19.491], [5.263, 6.65, 21.704], [4.61, 1.293, 17.799], [5.261, 2.662, 23.283], [8.762, 4.13, 21.894], [8.768, 1.402, 21.7], [0.012, 5.247, 22.187], [1.766, 6.649, 21.704], [7.013, 10.495, 22.187], [8.686, 5.579, 17.949], [3.513, 3.814, 23.715], [1.149, 7.935, 15.981], [7.012, 5.247, 22.187], [3.513, 10.496, 22.193], [0.195, 5.457, 20.025], [1.635, 8.641, 19.361], [7.785, 3.172, 16.548], [3.469, 5.346, 20.116], [6.797, 7.606, 19.114], [1.766, 9.376, 21.896], [8.764, 7.914, 23.284], [7.07, 10.427, 20.084], [3.513, 6.622, 23.659], [0.013, 1.372, 23.659], [5.26, 4.128, 21.893], [1.485, 5.609, 17.862], [7.014, 9.063, 23.712], [3.937, 7.458, 18.733], [9.923, 6.636, 12.28], [0.792, 3.12, 16.912], [9.714, 8.053, 18.223], [6.863, 2.979, 14.311], [9.827, 2.783, 14.594], [1.384, 1.008, 12.347], [10.021, 6.537, 16.576], [8.999, 0.481, 17.816], [2.714, 1.489, 16.118], [5.293, 6.455, 12.258], [5.492, 4.76, 18.112], [3.529, 3.126, 12.536], [1.193, 0.24, 17.548], [2.6, 5.326, 15.673], [0.049, 5.346, 14.91], [4.724, 10.182, 12.583], [8.073, 1.601, 12.633], [5.415, 9.491, 18.54], [10.04, 0.831, 13.499], [2.628, 8.107, 10.438]]}, "structure_after_r2SCAN": {"cell_angstrom": [10.5, 10.5, 29.0], "elements": "O O O O O O O O O Si O O Si Si O Si Si Si O O O O O O O Si O O O O O Si O O O O O O O O O O Si Si Si O Si O O O Si O O O Si Si O O Si Si Si O Si O Si Si O O Si O Si Si O Hf O O Hf Hf Hf O O Hf Hf O O O O Hf O O O O Hf Hf Hf Hf Hf O O O O Hf Hf O O O Hf O Hf O O O Hf Hf O O Hf O O Hf O Hf O O O Hf Hf O O O O O O Hf O O O O O O O O O O Sr O O Lu O Sr O O Sr O Sr O O O Sr Lu Sr", "tags": "01101110110101000101001000100111001000011100110111111101000100000100111121112212122111121122111111222112222212221121222222121221111122122212111111111111111111111", "positions_angstrom": [[2.528, 2.356, 7.823], [0.938, 10.256, 14.844], [3.307, 0.186, 10.575], [9.384, 2.866, 5.55], [1.259, 8.352, 12.577], [10.107, 4.086, 12.376], [6.658, 0.04, 10.811], [5.701, 1.542, 8.208], [4.688, 1.728, 14.193], [10.171, 8.168, 12.186], [9.777, 0.232, 5.82], [1.776, 3.59, 13.994], [1.121, 2.605, 8.597], [7.804, 1.151, 11.059], [4.651, 5.591, 5.28], [5.046, 5.304, 8.435], [5.757, 1.38, 6.596], [9.974, 9.844, 9.769], [10.267, 6.33, 7.636], [4.995, 1.843, 10.746], [6.161, 8.542, 7.938], [0.676, 4.146, 8.44], [6.121, 7.123, 14.602], [8.3, 8.687, 6.268], [2.06, 7.514, 8.421], [2.782, 2.344, 6.204], [4.932, 9.012, 10.186], [6.246, 7.569, 5.495], [6.214, 5.723, 7.403], [9.245, 0.532, 10.59], [9.9, 8.472, 10.607], [0.197, 3.95, 13.94], [2.756, 3.814, 5.517], [6.211, 10.37, 6.121], [7.44, 2.407, 10.054], [10.495, 1.789, 7.756], [9.468, 9.701, 8.274], [2.093, 6.323, 6.111], [4.251, 1.66, 5.982], [6.948, 7.12, 10.096], [1.486, 2.252, 10.127], [7.687, 5.274, 11.927], [6.706, 8.83, 6.441], [8.045, 3.649, 6.137], [4.976, 0.049, 10.964], [6.32, 10.114, 14.672], [3.29, 5.213, 6.099], [4.76, 4.769, 14.123], [1.048, 10.208, 9.839], [4.668, 6.659, 9.254], [1.83, 0.782, 10.782], [5.477, 4.041, 9.36], [3.479, 7.074, 14.08], [7.405, 7.891, 12.441], [1.117, 7.121, 7.15], [4.889, 0.119, 14.1], [1.428, 1.684, 5.556], [7.371, 4.934, 5.308], [9.78, 4.975, 8.402], [9.305, 5.249, 11.581], [6.162, 5.963, 5.798], [6.855, 2.518, 6.16], [9.676, 9.382, 6.704], [8.59, 4.231, 7.577], [10.389, 1.69, 6.124], [5.747, 7.909, 9.343], [3.717, 4.89, 7.629], [0.492, 8.458, 6.458], [4.932, 6.356, 13.795], [9.401, 5.186, 9.971], [5.901, 2.476, 9.532], [6.817, 6.659, 11.653], [3.371, 8.964, 23.56], [4.408, 1.939, 19.359], [10.226, 0.202, 19.971], [9.3, 2.857, 18.626], [1.622, 2.563, 23.13], [1.622, 7.812, 23.128], [9.352, 2.079, 16.502], [6.874, 6.523, 23.497], [2.413, 2.575, 19.011], [3.371, 5.148, 22.03], [5.122, 7.811, 23.129], [9.355, 9.185, 13.143], [9.086, 0.392, 15.32], [8.852, 8.062, 15.62], [7.029, 5.175, 19.916], [-0.125, 10.399, 22.029], [3.549, 0.131, 19.879], [6.589, 2.371, 19.241], [-0.13, 3.714, 23.554], [5.121, 9.279, 21.74], [1.564, -0.062, 19.323], [5.128, 6.099, 19.31], [7.192, 3.956, 18.187], [10.113, 9.547, 16.501], [7.517, 8.588, 14.266], [3.681, 9.892, 14.935], [-0.127, 6.524, 23.496], [3.373, 1.274, 23.502], [1.622, 4.028, 21.738], [8.466, 6.807, 19.313], [2.107, 8.694, 14.423], [8.624, 9.282, 21.736], [1.624, 1.301, 21.548], [8.625, 6.553, 21.542], [8.622, 2.561, 23.123], [-0.127, 8.966, 23.554], [8.357, 1.077, 19.472], [6.869, 3.712, 23.55], [5.119, 1.3, 21.542], [6.873, 1.272, 23.493], [0.766, 3.704, 18.655], [1.922, 6.636, 19.341], [5.122, 6.55, 21.545], [4.524, 1.196, 17.652], [5.12, 2.562, 23.124], [8.621, 4.031, 21.735], [8.628, 1.303, 21.54], [-0.129, 5.147, 22.028], [1.624, 6.55, 21.545], [6.872, 10.396, 22.028], [8.552, 5.485, 17.785], [3.372, 3.715, 23.556], [1.142, 7.843, 15.9], [6.871, 5.148, 22.028], [3.372, 10.397, 22.034], [0.066, 5.34, 19.868], [1.559, 8.526, 19.232], [7.659, 3.085, 16.383], [3.338, 5.25, 19.958], [6.652, 7.503, 18.954], [1.625, 9.276, 21.736], [8.623, 7.814, 23.125], [6.924, 10.336, 19.906], [3.372, 6.523, 23.5], [-0.128, 1.273, 23.5], [5.12, 4.029, 21.734], [1.344, 5.48, 17.706], [6.872, 8.964, 23.553], [3.796, 7.305, 18.49], [9.905, 6.585, 12.255], [0.667, 2.982, 16.804], [9.615, 7.939, 18.138], [6.803, 3.107, 14.136], [9.791, 2.702, 14.491], [1.432, 0.966, 12.313], [10.004, 6.435, 16.506], [8.91, 0.37, 17.677], [2.624, 1.448, 16.037], [5.281, 6.392, 12.153], [5.365, 4.667, 17.908], [3.487, 3.036, 12.513], [1.134, 0.114, 17.44], [2.624, 5.303, 15.615], [-0.006, 5.266, 14.827], [4.742, 10.17, 12.545], [8.025, 1.58, 12.581], [5.28, 9.372, 18.303], [10.01, 0.77, 13.39], [2.659, 8.091, 10.438]]}, "run_times": ["melt and quench of 2 cells with the learned potential PET-MAD, 64 runs (161 atoms): 2,335 to 5,266 s each on 4 vCPUs (AMD EPYC, Intel Xeon).", "r²SCAN relaxation, 128 runs (161 atoms): 110 to 1,275 s each on 16 vCPUs (AMD EPYC, Intel Xeon).", "HSE06 single point, 4 runs (161 atoms): 382 to 676 s each on 16 vCPUs (AMD EPYC)."]}